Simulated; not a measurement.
{"formula": "Rb2PbBr3Cl", "space_group": "Immm", "property": "Bader charges", "method": {"name": "r²SCAN+rVV10, with Bader's analysis of the density", "program": "our DFT code", "known_error": "In our tests on over 100 crystals, our DFT code's and VASP's mean charges of an element differed by 0.01 e in the median, and by about 0.3 e at most, in perchlorates, where our DFT code's match a calculation with all the electrons."}, "notes": ["Sites are numbered by element in the order of the structure's list, and are given only where an element's atoms differ by 0.05 e or more.", "A Bader charge is not an oxidation state: in a salt it's usually smaller, and in an alloy it also counts how the atoms share the space.", "Our own script averages the atoms' charges, and gives any maximum of the density on a bond between two like atoms of a non-metal or metalloid to those atoms.", "The values leave out spin–orbit coupling.", "The remaining notes are on the crystal's structure and ground state.", "Without spin–orbit coupling, the gap in r²SCAN+rVV10 of a halide of Tl or Pb is typically about 10% too narrow.", "With spin–orbit coupling a gap in r²SCAN+rVV10 is usually too narrow, so it needn't be nearer the real one than the gap without."], "structure": {"cell": {"a": 5.575, "b": 5.806, "c": 17.315}, "sites": [["Rb", "4i", 0, 0, 0.3638], ["Pb", "2a", 0, 0, 0], ["Br", "2d", 0.5, 0, 0.5], ["Br", "4i", 0, 0, 0.1719], ["Cl", "2b", 0, 0.5, 0.5]], "relaxed_in": "r²SCAN+rVV10", "starting_structure": "a calculated one from the Alexandria database"}, "values": {"mean_charges_e": {"Rb": 0.88, "Pb": 1.21, "Br": -0.74, "Cl": -0.75}, "charges_of_unlike_sites_e": {"Br1": -0.7, "Br2": -0.77}, "mean_basin_volumes_Å3": {"Rb": 32.3, "Pb": 23.0, "Br": 46.8, "Cl": 35.1}}, "ground_state": {"method": "r²SCAN+rVV10", "program": "our DFT code", "energy_above_hull_meV_per_atom": 68, "magnetic_order": "none"}, "notes_on_the_results": {"notes": ["The basins leave out 6% of the cell, where the density is under 0.001 electrons per bohr³."]}, "run_times": {"this_property": ["Our DFT code, r²SCAN+rVV10 single point with Bader charges (7 atoms, 147 k-points): 20 s on 4 vCPUs (Intel Xeon)."]}}